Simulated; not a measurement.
{"formula": "Ca4MgSi2N6", "space_group": "Fddd", "property": "point defect", "of": {"defect": "N vacancy", "site": ["N", "16f", 0.125, 0.4852, 0.125]}, "method": {"name": "HSE06 supercell at one k-point, with the atoms held where r²SCAN left them after a search in PBEsol, and corrected for its size", "program": "VASP 6.6.1, with our DFT code for the band gap and the permittivities, and pydefect 0.10.1 for the correction", "known_error": "Seven anion vacancies' levels were 0.5 eV from measured ones on average."}, "notes": ["Charges from +3 to −1 were calculated, in a supercell of 78 atoms whose images lie 9.6 Å apart. There, at one mean-value k-point, away from Γ, VASP relaxed twelve defect structures with PBEsol, and then, with r²SCAN, the best at each charge that the defect held. A relaxation stops, often at its first step in the second functional, once it is predicted to gain under 4 meV more in the first or 8 meV in the second, and that gain is counted. One that runs out of steps may have up to 50 meV left. The size correction (after Kumagai and Oba) uses a static permittivity of 13 to 35 by axis. Of two sites it is on the one that is lowest at a charge of +3, by 0.16 eV in PBEsol. Its other charges were started only there, and on another site its levels may differ.", "The remaining notes are on the crystal's structure and ground state.", "The gap in r²SCAN is typically 20 to 30% too narrow, by our tests."], "caution": "Some of these results are doubtful; see the notes after them.", "structure": {"origin_choice": 2, "cell": {"a": 7.559, "b": 9.624, "c": 19.273}, "sites": [["Ca", "16g", 0.125, 0.125, 0.2876], ["Ca", "16g", 0.125, 0.125, 0.4729], ["Mg", "8a", 0.125, 0.125, 0.125], ["Si", "16e", 0.4682, 0.125, 0.125], ["N", "16f", 0.125, 0.4852, 0.125], ["N", "32h", 0.0884, 0.371, 0.4481]], "relaxed_in": "r²SCAN", "starting_structure": "a guess, made by putting other elements into another crystal's structure, and relaxing or resizing it with learned potentials"}, "values": {"host_band_gap_eV": 3.65, "stable_charges": [3, 2, 1, 0, -1], "transition_levels": [{"charges": "+3/+2", "above_valence_band_eV": 0.33, "below_conduction_band_eV": 3.31}, {"charges": "+2/+1", "above_valence_band_eV": 0.61, "below_conduction_band_eV": 3.04}, {"charges": "+1/0", "above_valence_band_eV": 2.67, "below_conduction_band_eV": 0.98}, {"charges": "0/-1", "above_valence_band_eV": 3.36, "below_conduction_band_eV": 0.29}]}, "ground_state": {"method": "r²SCAN", "program": "our DFT code", "energy_above_hull_meV_per_atom": 0, "magnetic_order": "none"}, "notes_on_the_results": {"notes": ["VASP then ran HSE06 on five of the defect's structures and on the perfect cell, with the atoms held. Those are the states that were stable in r²SCAN or might become so, and the hybrid hasn't tested any other charge. The valence-band top is the perfect cell's highest level, moved by r²SCAN's step from its k-point to the true top, and the gap of 3.6 eV is HSE06's by our DFT code.", "As the Fermi level rises through the gap, the defect's charge goes from +3 to +2, then +1, then 0, then −1. (+3/+2) lies 0.33 eV above the valence-band top and 3.31 eV below the conduction-band bottom. (+2/+1) lies 0.61 eV above the valence-band top and 3.04 eV below the conduction-band bottom. (+1/0) lies 2.67 eV above the valence-band top and 0.98 eV below the conduction-band bottom. (0/−1) lies 3.36 eV above the valence-band top and 0.29 eV below the conduction-band bottom.", "Counting from the valence-band top, the study from r²SCAN's energies, in the same gap, has (+3/+2) at 0.30 eV; (+2/+1) at 0.67 eV; (+1/0) at 2.66 eV; (0/−1) at 3.44 eV.", "At a charge of +3, its 2 nearest Si (at first 1.79 Å away) move about 0.3 Å outwards. At a charge of +2, with one unpaired electron and 70% of the atoms' spin on five N, its 2 nearest Si (at first 1.79 Å away) move about 0.15 Å outwards. At a charge of +1, its 2 nearest Si (at first 1.79 Å away) move about 0.05 Å outwards. At a charge of 0, with one unpaired electron, its 2 nearest Si (at first 1.79 Å away) move about 0.05 Å outwards. At a charge of −1, its 2 nearest Si (at first 1.79 Å away) move about 0.05 Å outwards.", "In the study in r²SCAN, the last hole at a charge of +3 is bound hardly more deeply, if at all, than one that traps itself in the perfect crystal, which gains perhaps 0.16 eV with its self-interaction avoided. So it may belong or pass to the host, and that charge may not be stable. HSE06 often makes so wide a gap too narrow, by a few tenths of an eV or, in the widest, by over 2 eV, so levels may lie further from one edge or both than is given, and one just inside the true gap may be missed."]}, "run_times": {"this_property": ["Our DFT code, r²SCAN single point (26 atoms, 32 k-points): 11 s on 4 vCPUs (AMD EPYC).", "Our DFT code, HSE06 single point with band energies (26 atoms, 3×3×3 k-mesh, bands at 4 k-points): 97 s on 16 vCPUs (AMD EPYC).", "Our DFT code, r²SCAN single point with band energies (26 atoms, 63 k-points, bands at 4 k-points): 18 s on 4 vCPUs (AMD EPYC).", "Our DFT code, r²SCAN DFPT Γ-point phonons, permittivity and Born charges with their ground state (26 atoms, 32 k-points, further k-points of its own for the field's response): 43 s on 16 vCPUs (AMD EPYC).", "pydefect, finite-size charge corrections, 17 runs: 2 to 4 s each on 4 vCPUs, summing to 45 s.", "Its runs, timed or not, include those on the perfect crystal, and the semilocal search for the defect's structures."]}}